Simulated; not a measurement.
{"formula": "Sc5GaSn3", "space_group": "P6_3/mcm", "property": "magnetic ground state among collinear orders", "method": {"name": "r²SCAN", "program": "dft", "known_error": "On metals with no moment on V to Ni or in an f shell in our tests, it told rightly whether a magnet has a net moment or is an antiferromagnet in 4 of 7, gave moments to 7 of 18 that have no magnetic order, and made weak magnets' moments several times too large. Its competing phases and elements may have used any of our builds. Put on one zero, their energies agreed within 0.13 meV per atom in nine of ten, but about one magnetic run in fifty ended in another state."}, "notes": ["The moments are spins alone, and a site's is that within a sphere whose radius is about 0.4 of its atom's shortest bond.", "A label such as Sc1 counts that element's sites, in the structure's order.", "The values with spin–orbit coupling rest on a further run, with no atom moved and the spins started along c. All the others leave it out."], "caution": "Some of these results are doubtful; see the notes after them.", "values": {"magnetic_order": "antiferromagnetic", "kind_of_order_is_decided_in_this_method": false, "net_moment_μB_per_formula_unit": 0.0, "site_moments_μB": {"Sc1": [0.2, -0.2]}, "with_spin_orbit": {"sizes_of_spin_moments_μB": {"Sc": {"from": 0.0, "to": 0.15}}}, "without_it_on_the_same_k_points": {"sizes_of_spin_moments_μB": {"Sc": {"from": 0.0, "to": 0.15}}}, "list_of_orders": [{"order": "parallel spins (0.1 μB on Sc)", "energy_meV_per_magnetic_atom": 0}, {"order": "the ground state's order (spins opposed in all of the Sc1–Sc1 pairs at 4.99 Å)", "energy_meV_per_magnetic_atom": 1.0}, {"order": "no moments", "energy_meV_per_magnetic_atom": 1.2}]}, "structure": {"cell": {"a": 8.661, "c": 6.098}, "sites": [["Sc", "4d", "1/3", "2/3", 0], ["Sc", "6g", 0.2617, 0, 0.25], ["Ga", "2b", 0, 0, 0], ["Sn", "6g", 0.6126, 0, 0.25]], "relaxed_in": "r²SCAN", "starting_structure": "a calculated one from the Open Quantum Materials Database"}, "ground_state": {"method": "r²SCAN", "program": "dft", "energy_above_hull_meV_per_atom": 0}, "notes_on_the_results": {"notes": ["By their coarse meshes of k-points, the list's energies can be several meV off.", "The magnetic order is undecided, since the lowest states are too close to rank with confidence. One of them has a net moment of 0.7 μB per formula unit, and the values are for another. Spins are parallel out to 3.05 Å, and opposed in all of the Sc1–Sc1 pairs at 5.00 Å and in all at 5.86 Å. The spins form alternating (100) layers, 2.5 to 5.0 Å apart. DFT often gives a metal weak moments that the real one lacks, so this one's may not be real.", "This is the lowest state found from eight collinear starts. The list's distances and energies, per magnetic atom, are from rougher runs with fewer k-points, on the structure relaxed from parallel spins. With the two compared states relaxed and with the full k-points, this state lies 0.5 meV per magnetic atom below parallel spins. The atoms that count as magnetic here are 2/5 of the Sc."]}}